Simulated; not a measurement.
{"formula": "Na2SrOsO5", "space_group": "Immm", "property": "relaxed structure and formation energy", "method": {"name": "r²SCAN", "program": "dft", "known_error": "On oxides and halides in our tests, it missed measured formation enthalpies by 0.07 eV per atom and volumes by 1% on average. Its competing phases and elements may have used any of our builds. Put on one zero, their energies agreed within 0.13 meV per atom in nine of ten, but about one magnetic run in fifty ended in another state."}, "notes": ["A learned potential took the relaxation's first steps, and DFT finished it. No distortion of lower symmetry was looked for, except any that an order of spins or orbitals brings, so the crystal may be unstable against one.", "The values with spin–orbit coupling rest on a further run, with no atom moved and the spins started along c. All the others leave it out.", "The hull is built from a list of measured and predicted phases of these elements, in the same method. Most of those were relaxed by a learned potential and then loosely by DFT, which in a few left the potential's cell as it was.", "In our tests the cohesive energies of 22 transition metals missed by 0.4 eV per atom on average, and a compound carries its elements' errors in proportion.", "A label such as O1 counts that element's sites, in the structure's order.", "The formation energy is relative to bcc Na, fcc Sr (ferromagnetic in r²SCAN, unlike the real metal; the moments lower that metal by about 8 meV per Sr atom), hcp Os and O₂ molecules.", "Our list of phases has no other structure of this formula, so none was compared.", "Its gap is called direct or indirect in the zone of the magnetic cell, which is twice as large as the crystal's primitive cell and folds its bands.", "Its two gaps alone don't show whether spin–orbit coupling has inverted the bands.", "The magnetic orders were compared without spin–orbit coupling, which is strong on Os, and can change which is lowest.", "r²SCAN can choose the wrong magnetic order, or give one to a crystal that really has none."], "caution": "Some of these results are doubtful; see the notes after them.", "structure": {"cell": {"a": 3.809, "b": 5.587, "c": 11.167}, "sites": [["Na", "4i", 0, 0, 0.2805], ["Sr", "2b", 0, 0.5, 0.5], ["Os", "2d", 0.5, 0, 0.5], ["O", "2c", 0.5, 0.5, 0], ["O", "8l", 0, 0.2573, 0.1195]], "relaxed_in": "r²SCAN", "before_relaxation": {"source": "a calculated one from the Alexandria database", "space_group": "Immm", "cell": {"a": 3.776, "b": 5.694, "c": 11.434}, "sites": [["Na", "4i", 0, 0, 0.278], ["Sr", "2b", 0, 0.5, 0.5], ["Os", "2d", 0.5, 0, 0.5], ["O", "2c", 0.5, 0.5, 0], ["O", "8l", 0, 0.2556, 0.1187]]}}, "values": {"formation_energy_eV_per_atom": -1.871, "energy_above_hull_meV_per_atom": 51, "cohesive_energy_eV_per_atom": 4.79, "band_gap_eV": 0.14, "gap_is_direct": false, "least_direct_gap_eV": 0.29, "density_g_per_cm3": 5.64, "volume_Å3_per_atom": 13.2, "magnetic_order": "antiferromagnetic", "kind_of_order_is_decided_in_this_method": true, "net_moment_μB_per_formula_unit": 0.0, "formation_energy_with_spin_orbit_eV_per_atom": -1.877, "band_gap_with_spin_orbit_eV": 0.23, "dimensions_of_bonding": 3, "is_polar": false, "nearest_neighbours_Å": {"Os–O": 1.9, "Na–O": 2.3, "Sr–O": 2.73}, "neighbours": {"Na": "7 O (2 at 2.30, 1 at 2.45 and 4 at 2.59 Å)", "Sr": "10 O (8 at 2.73 and 2 at 2.79 Å)", "Os": "6 O at 1.90 Å [OsO₆ octahedron]", "O1": "2 Os at 1.90 Å (180° apart), 2 Na at 2.45 Å and 2 Sr at 2.79 Å", "O2": "1 Os at 1.90 Å, 3 Na (1 at 2.30 and 2 at 2.59 Å) and 2 Sr at 2.73 Å"}, "shortest_distances_of_other_pairs_Å": {"Na–Os": 3.1, "Sr–Os": 3.38, "Na–Na": 3.45, "Na–Sr": 3.67, "Sr–Sr": 3.81, "Os–Os": 3.81}, "lowest_mixture_of_other_formulas": [{"formula": "NaSr2OsO6", "space_group": "P2_1/c", "share_of_atoms": 0.556, "formation_energy_eV_per_atom": -2.179, "structure_is_from": "OQMD"}, {"formula": "Na3OsO4", "space_group": "P2/c", "share_of_atoms": 0.444, "formation_energy_eV_per_atom": -1.6, "structure_is_by_analogy": true}], "energy_above_that_mixture_meV_per_atom": 51}, "notes_on_the_results": {"notes": ["Through its 7 O, Na shares faces with 2 Sr and 2 Os, edges with 6 Na and 2 Sr, and corners with 1 Na, 4 Sr and 2 Os. Through its 10 O, Sr shares faces with 4 Na, 2 Sr and 4 Os, edges with 4 Na, and corners with 8 Na and 2 Sr. Through its 6 O, Os shares faces with 4 Na and 4 Sr, and corners with 4 Na and 2 Os (Os–O–Os 180°).", "Without a U, the gap in r²SCAN of a compound with moments on an open d shell can be several times too narrow."]}, "run_times": {"relaxation_and_ground_state": ["The learned potential PET-MAD, first guess at the structure, which DFT may not use (9 atoms): 8 s on 4 vCPUs (AMD EPYC).", "r²SCAN single point, 7 runs (9 atoms): from 10 s (243 k-points, light settings) to 22 s (240 k-points, spin-polarised, light settings) on 4 vCPUs (Intel Xeon), summing to 1.9 min.", "r²SCAN single point, 6 runs (spin-polarised): from 4 s (18 atoms, 120 k-points, light settings) to 26 s (18 atoms, 162 k-points, light settings) on 16 vCPUs, summing to 93 s.", "r²SCAN relaxation, 3 runs (spin-polarised): from 9 s (18 atoms, 180 k-points, 5 steps) to 26 s (9 atoms, 960 k-points, 6 steps) on 16 vCPUs, summing to 49 s.", "r²SCAN single point with band energies, 3 runs (18 atoms, spin-polarised): from 8 s (60 k-points, bands at 10 k-points) to 33 s (180 k-points, bands at 150 k-points) on 16 vCPUs (Intel Xeon), summing to 55 s.", "r²SCAN+SOC single point with band energies, 2 runs (18 atoms, 60 k-points): 19 s (with a search for the band edges over many further k-points) and 42 s (bands at 10 k-points) on 16 vCPUs.", "Together these used 77 vCPU-minutes."]}}